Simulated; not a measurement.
{"material": "amorphous Al₀.₈Hf₀.₂O₀.₉₇N₀.₄₂ on GaN", "family": "amorphous insulators on GaN and silicon carbide", "design": {"channel": "GaN", "host": "Al", "guest": "Hf", "share": 0.2, "nitrogen": 0.3}, "what": "one cell of amorphous Al₀.₈Hf₀.₂O₀.₉₇N₀.₄₂", "formula": "Al41Hf10N21O50", "method": "Quenched from the melt with the learned potential PET-MAD, which also gave the vibrations, and relaxed with its cell in r²SCAN (our DFT code). The gap with vibrations is from one snapshot, so its difference from the gap at rest is noisy. A gap is at Γ. It passes over one filled level for every 20 anions, and up to as many empty ones that are spread over fewer than ten atoms. The optical permittivity is from r²SCAN in VASP.", "check_against_measurements": {"summary": "Barriers for holes were compared with 18 photoemission values from three groups, mostly of simple oxides on GaN. A change of insulator within one group's values was 0.63 eV off, against 1.03 eV for predicting no change, but among the metal oxides alone it was hardly better than predicting no change. Barriers for electrons failed the same check (1.6 eV off, no better than no change), and oxynitrides, the interface's own dipole and the other properties are unchecked.", "properties": {"barrier for holes": {"bar": "missed, with an error in a change of 0.63 eV, where 0.5 was allowed and predicting no change gives 1.03", "least_change_taken_as_resolved": "0.65 eV"}}, "failed": {"barrier for electrons": "an error in a change of 1.63 eV, against a bar of 0.50 and 1.60 for predicting no change"}}, "known_limit": "Against 12 measured cases on GaN and SiC, ten of this method's conduction edges were within about 0.8 eV, as often high as low. MgO's was about 3 eV too low, and that of an oxide of Al and Ti 1.5 eV too high. So a change in the barrier for electrons between insulators was no better than predicting none.", "caveats": ["By our own rule, a cell is partly crystallised if its cations' strongest Bragg peak is over half a perfect crystal's. Glassy ones have 0.15 to 0.4 of it, and some lie between.", "The hybrid's gaps of these glasses can miss those of real films by about 2 eV either way. Silica's is 9.9 eV against a measured 8.9 (Afanas'ev and Stesmans, 2000), and MgO's barriers on GaN are 2.3 eV for holes and 0.1 for electrons, against a measured 1.2 and 2.8 (Supardan and colleagues, 2019)."], "quench_ps": 13.8, "partly_crystallised": false, "gap_ev": {"r2scan": 3.414, "hse06": 4.222, "dielectric_dependent_pbe0": 5.156, "dielectric_dependent_pbe0_with_vibrations": 4.994}, "cations": {"Al": {"anions_around": 4.22, "median_bond_angstrom": 1.823}, "Hf": {"anions_around": 5.9, "median_bond_angstrom": 2.147}}, "largest_force_left_ev_angstrom": 0.048, "structure_from_learned_potential": {"lattice_angstrom": [[11.213, 0.0, 0.0], [0.0, 11.213, 0.0], [0.0, 0.0, 11.213]], "sites_fractional": [["Al", 0.0087, 0.3988, 0.4684], ["O", 0.724, 0.4939, 0.3936], ["O", 0.3699, 0.3722, 0.8283], ["O", 0.6064, 0.6954, 0.533], ["Al", 0.3195, 0.8878, 0.1299], ["Al", 0.0827, 0.416, 0.7402], ["O", 0.5859, 0.7063, 0.0078], ["Hf", 0.9509, 0.1686, 0.834], ["Al", 0.7097, 0.7756, 0.2436], ["Al", 0.53, 0.7026, 0.6749], ["Al", 0.5086, 0.7462, 0.4164], ["O", 0.8068, 0.8742, 0.8949], ["N", 0.1451, 0.0622, 0.3154], ["O", 0.6161, 0.0567, 0.0645], ["O", 0.4645, 0.4143, 0.0577], ["Al", 0.6152, 0.5157, 0.2796], ["Al", 0.8372, 0.8866, 0.4812], ["N", 0.0754, 0.2443, 0.7319], ["Al", 0.8422, 0.5507, 0.1133], ["Al", 0.4542, 0.269, 0.4156], ["N", 0.3158, 0.1657, 0.6592], ["Al", 0.2384, 0.7524, 0.5453], ["N", 0.2279, 0.9264, 0.534], ["N", 0.3386, 0.7087, 0.1336], ["N", 0.3578, 0.6816, 0.4475], ["O", 0.8581, 0.1205, 0.1734], ["O", 0.975, 0.8634, 0.4043], ["Hf", 0.039, 0.0796, 0.1403], ["O", 0.6822, 0.4931, 0.1348], ["N", 0.1121, 0.7644, 0.9459], ["Hf", 0.3493, 0.4072, 0.2084], ["O", 0.6093, 0.2638, 0.4915], ["O", 0.5607, 0.2777, 0.7389], ["Al", 0.1684, 0.2209, 0.338], ["O", 0.487, 0.9033, 0.4304], ["O", 0.6766, 0.2674, 0.0046], ["O", 0.2712, 0.8591, 0.2869], ["O", 0.3951, 0.1128, 0.434], ["O", 0.4812, 0.8538, 0.6751], ["Al", 0.8961, 0.8693, 0.7618], ["Al", 0.4074, 0.2338, 0.7761], ["O", 0.6417, 0.7469, 0.7834], ["N", 0.9706, 0.7234, 0.7368], ["Hf", 0.1541, 0.064, 0.689], ["Al", 0.7885, 0.2618, 0.1282], ["Al", 0.6812, 0.6434, 0.8983], ["Hf", 0.4026, 0.9979, 0.5839], ["Al", 0.8856, 0.1439, 0.5515], ["Al", 0.7252, 0.5919, 0.5211], ["Al", 0.5715, 0.4483, 0.7283], ["N", 0.5762, 0.6718, 0.2788], ["O", 0.434, 0.1443, 0.906], ["O", 0.2225, 0.4399, 0.671], ["O", 0.7911, 0.8934, 0.6415], ["Al", 0.0898, 0.9681, 0.44], ["O", 0.3144, 0.261, 0.2928], ["N", 0.024, 0.1985, 0.0014], ["Al", 0.3162, 0.5511, 0.7435], ["Al", 0.5923, 0.139, 0.9348], ["O", 0.2732, 0.5223, 0.3165], ["O", 0.8747, 0.3007, 0.4853], ["O", 0.992, 0.9312, 0.0553], ["O", 0.84, 0.665, 0.2322], ["Al", 0.628, 0.989, 0.4429], ["Al", 0.7693, 0.1135, 0.3046], ["O", 0.6268, 0.0102, 0.8432], ["Al", 0.1148, 0.9283, 0.924], ["Al", 0.3441, 0.4447, 0.9584], ["N", 0.7074, 0.4802, 0.6398], ["O", 0.3151, 0.5875, 0.9027], ["O", 0.7698, 0.8509, 0.1152], ["O", 0.2164, 0.9892, 0.045], ["Hf", 0.0547, 0.3606, 0.0814], ["O", 0.4337, 0.9082, 0.9997], ["Al", 0.3411, 0.0113, 0.9287], ["O", 0.3843, 0.0268, 0.2007], ["Al", 0.4992, 0.7163, 0.1383], ["Al", 0.5349, 0.0132, 0.1896], ["N", 0.2418, 0.9712, 0.8124], ["Hf", 0.6349, 0.8865, 0.9881], ["Hf", 0.9903, 0.671, 0.3415], ["O", 0.2408, 0.6909, 0.6937], ["O", 0.6286, 0.4916, 0.8786], ["Al", 0.3827, 0.5115, 0.4405], ["O", 0.3694, 0.366, 0.5111], ["Al", 0.8878, 0.8126, 0.0163], ["Al", 0.2479, 0.3059, 0.5917], ["O", 0.5647, 0.8613, 0.1736], ["Al", 0.6141, 0.4161, 0.0157], ["N", 0.7991, 0.0529, 0.4496], ["Al", 0.2734, 0.6945, 0.2913], ["O", 0.8587, 0.6777, 0.501], ["N", 0.5886, 0.0416, 0.5991], ["N", 0.8287, 0.6453, 0.9724], ["O", 0.1352, 0.2994, 0.4721], ["Al", 0.9524, 0.5693, 0.8981], ["O", 0.6171, 0.0704, 0.3053], ["O", 0.0223, 0.0647, 0.5487], ["Al", 0.6458, 0.1882, 0.6324], ["O", 0.9163, 0.4174, 0.8444], ["O", 0.7365, 0.27, 0.2789], ["O", 0.7156, 0.8526, 0.3837], ["N", 0.9874, 0.4745, 0.6127], ["Al", 0.9807, 0.6408, 0.5991], ["N", 0.0014, 0.9978, 0.8027], ["O", 0.9924, 0.4974, 0.3531], ["N", 0.4938, 0.4214, 0.3303], ["Al", 0.1213, 0.7041, 0.796], ["O", 0.0108, 0.5447, 0.0557], ["O", 0.0995, 0.6842, 0.4971], ["Al", 0.7284, 0.3399, 0.4192], ["O", 0.8738, 0.3886, 0.1095], ["Hf", 0.8447, 0.3829, 0.6834], ["O", 0.1224, 0.6832, 0.225], ["Al", 0.6352, 0.9218, 0.7062], ["O", 0.0686, 0.2699, 0.2295], ["Hf", 0.1863, 0.6331, 0.0461], ["Al", 0.307, 0.0064, 0.339], ["N", 0.4625, 0.5575, 0.6809], ["O", 0.0995, 0.5446, 0.8376], ["N", 0.2254, 0.433, 0.068], ["N", 0.8055, 0.1972, 0.6916]]}, "structure_after_r2scan": {"lattice_angstrom": [[11.269, -0.012, 0.046], [-0.012, 10.984, -0.125], [0.046, -0.125, 11.395]], "sites_fractional": [["Al", 0.0096, 0.401, 0.4703], ["O", 0.7189, 0.4956, 0.397], ["O", 0.3544, 0.3654, 0.8318], ["O", 0.6025, 0.6955, 0.5347], ["Al", 0.3268, 0.889, 0.1283], ["Al", 0.0875, 0.421, 0.7304], ["O", 0.5886, 0.6993, 0.0064], ["Hf", 0.9615, 0.189, 0.841], ["Al", 0.7109, 0.7737, 0.2397], ["Al", 0.5304, 0.7057, 0.6784], ["Al", 0.5093, 0.7435, 0.4164], ["O", 0.8134, 0.868, 0.8939], ["N", 0.1434, 0.0601, 0.3199], ["O", 0.6213, 0.0537, 0.0635], ["O", 0.4596, 0.4138, 0.0518], ["Al", 0.6134, 0.5105, 0.281], ["Al", 0.838, 0.8773, 0.4828], ["N", 0.0851, 0.25, 0.7315], ["Al", 0.8339, 0.5481, 0.1129], ["Al", 0.4676, 0.2722, 0.4234], ["N", 0.3182, 0.1612, 0.6573], ["Al", 0.2362, 0.749, 0.5488], ["N", 0.2264, 0.9243, 0.5411], ["N", 0.3394, 0.7084, 0.1318], ["N", 0.3576, 0.6801, 0.4481], ["O", 0.8561, 0.1184, 0.1712], ["O", 0.9772, 0.8608, 0.4043], ["Hf", 0.0401, 0.0814, 0.1451], ["O", 0.6778, 0.4872, 0.1363], ["N", 0.0865, 0.7631, 0.9495], ["Hf", 0.3485, 0.4007, 0.2031], ["O", 0.6149, 0.2694, 0.4952], ["O", 0.5555, 0.281, 0.7363], ["Al", 0.1585, 0.2231, 0.3414], ["O", 0.4929, 0.9032, 0.4302], ["O", 0.6729, 0.2653, 0.0066], ["O", 0.2854, 0.8653, 0.2866], ["O", 0.3969, 0.12, 0.4269], ["O", 0.4813, 0.859, 0.6757], ["Al", 0.8966, 0.8839, 0.7592], ["Al", 0.4059, 0.2296, 0.7776], ["O", 0.6407, 0.7489, 0.7868], ["N", 0.9861, 0.7555, 0.7127], ["Hf", 0.1545, 0.057, 0.6933], ["Al", 0.7823, 0.2597, 0.1306], ["Al", 0.6826, 0.6386, 0.8932], ["Hf", 0.4044, 0.9969, 0.5744], ["Al", 0.8851, 0.1399, 0.5539], ["Al", 0.7244, 0.596, 0.5233], ["Al", 0.5732, 0.45, 0.73], ["N", 0.5727, 0.6691, 0.2768], ["O", 0.436, 0.1383, 0.9032], ["O", 0.2262, 0.4463, 0.6665], ["O", 0.7878, 0.8984, 0.6415], ["Al", 0.0927, 0.9663, 0.4447], ["O", 0.2928, 0.2558, 0.2725], ["N", 0.0388, 0.2029, 0.0096], ["Al", 0.3155, 0.5566, 0.7458], ["Al", 0.5916, 0.1344, 0.9375], ["O", 0.2745, 0.5228, 0.3092], ["O", 0.877, 0.3027, 0.4879], ["O", 0.9892, 0.939, 0.0545], ["O", 0.8389, 0.6587, 0.2333], ["Al", 0.6336, 0.9876, 0.442], ["Al", 0.7743, 0.1107, 0.3045], ["O", 0.6343, 0.0102, 0.8435], ["Al", 0.1081, 0.934, 0.9297], ["Al", 0.3361, 0.4448, 0.9585], ["N", 0.7092, 0.4872, 0.6434], ["O", 0.3006, 0.5889, 0.9034], ["O", 0.7778, 0.8395, 0.1097], ["O", 0.2182, 0.9844, 0.0496], ["Hf", 0.0551, 0.3618, 0.1017], ["O", 0.4358, 0.9039, 0.9988], ["Al", 0.3407, 0.0038, 0.9292], ["O", 0.3925, 0.0336, 0.1941], ["Al", 0.5008, 0.7128, 0.1355], ["Al", 0.5421, 0.0131, 0.1885], ["N", 0.234, 0.9661, 0.8202], ["Hf", 0.6461, 0.8808, 0.9857], ["Hf", 0.9909, 0.6717, 0.338], ["O", 0.2364, 0.6919, 0.6967], ["O", 0.6288, 0.4847, 0.8782], ["Al", 0.3763, 0.5085, 0.431], ["O", 0.368, 0.3663, 0.5075], ["Al", 0.9012, 0.8042, 0.0071], ["Al", 0.2507, 0.3039, 0.5932], ["O", 0.5721, 0.8588, 0.1695], ["Al", 0.6095, 0.4155, 0.0141], ["N", 0.8018, 0.0506, 0.4475], ["Al", 0.2767, 0.6987, 0.2903], ["O", 0.8572, 0.6846, 0.5005], ["N", 0.5888, 0.045, 0.5957], ["N", 0.8276, 0.6328, 0.9678], ["O", 0.1361, 0.3019, 0.4767], ["Al", 0.9508, 0.5436, 0.9127], ["O", 0.6225, 0.0677, 0.3055], ["O", 0.0218, 0.0622, 0.5545], ["Al", 0.6473, 0.1924, 0.6341], ["O", 0.9092, 0.3989, 0.8468], ["O", 0.7382, 0.2708, 0.2817], ["O", 0.7181, 0.847, 0.3818], ["N", 0.9871, 0.4811, 0.6126], ["Al", 0.9835, 0.6506, 0.5931], ["N", 0.9984, 0.0123, 0.8102], ["O", 0.9938, 0.4949, 0.3533], ["N", 0.4911, 0.4123, 0.3267], ["Al", 0.1121, 0.7108, 0.796], ["O", 0.0099, 0.5437, 0.0616], ["O", 0.1028, 0.6793, 0.4893], ["Al", 0.7348, 0.3403, 0.4213], ["O", 0.8714, 0.3854, 0.1071], ["Hf", 0.845, 0.3861, 0.6809], ["O", 0.1247, 0.6892, 0.2265], ["Al", 0.6346, 0.928, 0.7041], ["O", 0.0488, 0.2659, 0.2444], ["Hf", 0.1824, 0.6376, 0.0481], ["Al", 0.3079, 0.0229, 0.3254], ["N", 0.464, 0.5603, 0.6946], ["O", 0.0837, 0.5479, 0.8311], ["N", 0.222, 0.4385, 0.0725], ["N", 0.8061, 0.2001, 0.6889]]}, "run_times": ["r²SCAN and HSE06 on the channel's crystal in our DFT code (4 atoms): 11 s on 16 vCPUs (Intel Xeon).", "melt, quench and vibrations of the glass with PET-MAD, 6 runs (122 atoms): 2,250 to 2,827 s each on 4 vCPUs (AMD EPYC).", "r²SCAN relaxation of the glass in our DFT code, 6 runs (122 atoms): 107 to 563 s each on 16 vCPUs (AMD EPYC, Intel Xeon).", "levels of the glass in our DFT code, once with HSE06 and twice with dielectric-dependent PBE0, 6 runs (122 atoms): 237 to 898 s each on 16 vCPUs (AMD EPYC, Intel Xeon).", "melt and quench of the insulator on the channel with PET-MAD, 10 runs (305 atoms): 1,563 to 2,465 s each on 16 vCPUs (AMD EPYC).", "r²SCAN relaxation of the stack in our DFT code, 10 runs (395 atoms): 376 to 1,058 s each on 16 vCPUs (AMD EPYC, Intel Xeon)."]}